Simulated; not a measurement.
{"formula": "CsRbAl2I8", "space_group": "R-3", "property": "orbital make-up of the electronic states", "method": {"name": "r²SCAN+rVV10, with Löwdin's projections of the states", "program": "our DFT code", "known_error": "In our tests on 61 crystals, our DFT code and VASP agreed within 0.05 eV on a centre and 1 point on a share nine times in ten, but another choice of orbitals often changes a share by 10 to 60% of itself, and typically moves a centre by 0.1 eV, or by 0.3 for an early metal's d and 0.7 for a metal's p."}, "notes": ["Our DFT code projects the states on free atoms' orbitals, made orthogonal by Löwdin's method, and our own script averages over energy, so counts and shares are approximate.", "A shell's centre is the mean energy of the middle 80% of its filled states, over all its element's atoms, and its marks are the means around their 10% and 90% points. Its count includes its share of the bonds, so a formally empty shell has one too.", "Energies are from the valence-band top, and states are counted down to −17 eV. A shell may have gaps between its marks, so its centre is a mean and needn't be a level. Weight in a distant band can pull a mark far out, and the centre too.", "The shares of the highest filled and the lowest empty state are means over any states that are degenerate with them. Those within 0.3 eV can differ, since a flatter band nearby can outweigh that state.", "The empty d shell of Cs isn't projected on, so the other atoms' shares take in part of that weight.", "These states are calculated without spin–orbit coupling, which would split Cs 5p, I 5p and Rb 4p.", "The remaining notes are on the crystal's structure and ground state.", "The gap of a halide in r²SCAN+rVV10 is typically 25 to 35% too narrow, by our tests.", "With spin–orbit coupling a gap in r²SCAN+rVV10 is usually too narrow, so it needn't be nearer the real one than the gap without."], "caution": "Some of these results are doubtful; see the notes after them.", "values": {"filled_shells": {"Cs 5p": {"electrons_per_atom": 6.0, "centre_eV": -7.17, "lower_mark_eV": -7.2, "upper_mark_eV": -7.1}, "Rb 4p": {"electrons_per_atom": 6.0, "centre_eV": -9.87, "lower_mark_eV": -9.9, "upper_mark_eV": -9.8}, "Al 3p": {"electrons_per_atom": 1.7, "centre_eV": null, "lower_mark_eV": null, "upper_mark_eV": -1.7}, "I 5p": {"electrons_per_atom": 5.4, "centre_eV": -1.13, "lower_mark_eV": -2.9, "upper_mark_eV": -0.2}}, "shares_within_0.3_eV_of_the_valence_band_top_percent": {"I 5p": 98, "the rest": 1}, "shares_within_0.3_eV_of_the_conduction_band_bottom_percent": {"I 5p": 33, "Al 3p": 2, "the rest": 64}, "shares_of_the_highest_filled_state_percent": {"I 5p": 99, "the rest": 1}, "shares_of_the_lowest_empty_state_percent": {"I 5p": 22, "the rest": 78}}, "structure": {"cell": {"a": 7.679, "c": 32.007}, "sites": [["Cs", "3a", 0, 0, 0], ["Rb", "3b", 0, 0, 0.5], ["Al", "6c", 0, 0, 0.2583], ["I", "6c", 0, 0, 0.3375], ["I", "18f", -0.0052, 0.3891, 0.4355]], "relaxed_in": "r²SCAN+rVV10", "starting_structure": "a calculated one from the Alexandria database"}, "ground_state": {"method": "r²SCAN+rVV10", "program": "our DFT code", "energy_above_hull_meV_per_atom": 15, "magnetic_order": "none"}, "notes_on_the_results": {"notes": ["Part of Al 3p lies far down, among the s bands, which pull its lower mark down to −11.5 eV, and can pull its centre too, which comes out at −4.95 eV, so neither is given as a value.", "The highest energy at which Cs 5p holds most of the states is −7.10 eV, and the next band begins 2.55 eV above that. The highest energy at which Rb 4p holds most of the states is −9.80 eV, and the next band begins 2.60 eV above that.", "The rest of the states lies in shells that aren't named, such as most elements' outer s, or in no orbital, as between the atoms. At the conduction-band bottom it is so large that the named shells are a poor description. Most metals' empty p shells aren't projected on, so their neighbours' counts and shares take in part of that weight."]}, "run_times": {"this_property": ["Our DFT code, r²SCAN+rVV10 single point with density of states (12 atoms, 4×4×4 k-mesh, 9×9×9 k-mesh for the density of states): 50 s on 16 vCPUs (Intel Xeon)."]}}